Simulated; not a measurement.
{"formula": "BiCrO4Cl", "space_group": "C2/m", "property": "orbital make-up of the electronic states", "method": {"name": "r²SCAN, with Löwdin's projections of the states", "program": "our DFT code", "known_error": "In our tests on 61 crystals, our DFT code and VASP agreed within 0.05 eV on a centre and 1 point on a share nine times in ten, but another choice of orbitals often changes a share by 10 to 60% of itself, and typically moves a centre by 0.1 eV, or by 0.3 for an early metal's d and 0.7 for a metal's p."}, "notes": ["Our DFT code projects the states on free atoms' orbitals, made orthogonal by Löwdin's method, and our own script averages over energy, so counts and shares are approximate.", "A shell's centre is the mean energy of the middle 80% of its filled states, over all its element's atoms, and its marks are the means around their 10% and 90% points. Its count includes its share of the bonds, so a formally empty shell has one too.", "What a shell has below the lowest energy that is counted, as in the 2s bands of N, O and F, is left out, so its count can be short.", "Energies are from the valence-band top, and states are counted down to −12 eV, or −17 for Bi 6s. A shell may have gaps between its marks, so its centre is a mean and needn't be a level. Weight in a distant band can pull a mark far out, and the centre too.", "The shares of the highest filled and the lowest empty state are means over any states that are degenerate with them. Those within 0.3 eV can differ, since a flatter band nearby can outweigh that state.", "The rest of the states lies in shells that aren't named, such as most elements' outer s, or in no orbital, as between the atoms. Most metals' empty p shells aren't projected on, so their neighbours' counts and shares take in part of that weight.", "These states are calculated without spin–orbit coupling, which would split Bi 6p.", "The remaining notes are on the crystal's structure and ground state.", "With spin–orbit coupling a gap in r²SCAN is usually too narrow, so it needn't be nearer the real one than the gap without."], "values": {"filled_shells": {"Bi 6s": {"electrons_per_atom": 1.8, "centre_eV": -7.98, "lower_mark_eV": -9.8, "upper_mark_eV": -0.9}, "Bi 6p": {"electrons_per_atom": 1.2, "centre_eV": -3.76, "lower_mark_eV": -5.0, "upper_mark_eV": -1.2}, "Cr 3d": {"electrons_per_atom": 3.9, "centre_eV": -3.93, "lower_mark_eV": -4.9, "upper_mark_eV": -2.4}, "Cl 3p": {"electrons_per_atom": 5.4, "centre_eV": -1.2, "lower_mark_eV": -3.3, "upper_mark_eV": -0.3}, "O 2p": {"electrons_per_atom": 4.7, "centre_eV": -2.46, "lower_mark_eV": -4.7, "upper_mark_eV": -0.7}}, "shares_within_0.3_eV_of_the_valence_band_top_percent": {"O 2p": 49, "Cl 3p": 40, "Bi 6s": 7, "Cr 3d": 2, "Bi 6p": 1, "the rest": 1}, "shares_within_0.3_eV_of_the_conduction_band_bottom_percent": {"Cr 3d": 53, "O 2p": 32, "Bi 6p": 7, "Cl 3p": 2, "the rest": 5}, "shares_of_the_highest_filled_state_percent": {"O 2p": 54, "Cl 3p": 34, "Bi 6s": 9, "Bi 6p": 1, "Cr 3d": 1, "the rest": 1}, "shares_of_the_lowest_empty_state_percent": {"Cr 3d": 54, "O 2p": 26, "Bi 6p": 11, "Cl 3p": 4, "Bi 6s": 1, "the rest": 5}}, "structure": {"cell": {"a": 10.165, "b": 7.238, "c": 6.764, "beta": 105}, "sites": [["Bi", "4i", 0.216, 0, 0.1339], ["Cr", "4i", 0.3609, 0, 0.7282], ["Cl", "4i", 0.0176, 0, 0.7607], ["O", "4i", 0.2779, 0, 0.4867], ["O", "4i", 0.4782, 0, 0.2494], ["O", "8j", 0.1835, 0.319, 0.1507]], "relaxed_in": "r²SCAN", "starting_structure": "a calculated one from the Alexandria database"}, "ground_state": {"method": "r²SCAN", "program": "our DFT code", "energy_above_hull_meV_per_atom": 0, "magnetic_order": "none"}, "notes_on_the_results": {"notes": ["The remaining notes are on the crystal's structure and ground state.", "Without spin–orbit coupling, a wide gap in r²SCAN of an oxide of Bi is typically within about 10% of the measured edge of absorption."]}, "run_times": {"this_property": ["Our DFT code, r²SCAN single point with density of states (14 atoms, 100 k-points, 900-point k-mesh for the density of states): 16 s on 16 vCPUs (AMD EPYC)."]}}